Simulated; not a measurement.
{"formula": "Na5Co2O5", "space_group": "C2/c", "property": "magnetic ordering temperature, exchange couplings and magnons", "method": {"name": "r²SCAN linear response, with a classical Monte Carlo", "program": "The DFT code and UppASD 6.0.2"}, "notes": ["The spins are turned slightly, with all the electrons free to relax, and the energy is mapped on E = −Σ J e·e over pairs of unit vectors, so a positive J favours parallel spins.", "The magnons are from linear spin-wave theory without anisotropy.", "The response leaves out the U with which the crystal was relaxed.", "The Curie–Weiss temperature is much rougher than an ordering temperature, and can have the wrong sign where couplings compete.", "A coupling's neighbours are the number of such pairs that an atom of its first site has, on average.", "An element's sites are numbered as they come in the structure.", "The remaining notes are on the crystal's structure and ground state.", "In our tests on oxides, the gap in r²SCAN with a U missed measured ones by 0.5 eV on average, and was about as often too wide as too narrow.", "r²SCAN+U can choose the wrong magnetic order, or give one to a crystal that really has none."], "values": {"neel_temperature_K": 57, "mean_field_temperature_K": 295, "curie_weiss_temperature_K": -76, "model_keeps_the_order": true, "magnon_bandwidth_meV": 62, "fastest_magnon_speed_km_per_s": 8.8, "slowest_magnon_speed_km_per_s": 2.1, "mean_spins_with_what_they_induce_μB": {"Co1": 3.89, "Co2": 2.92}, "chief_couplings": [{"pair": "Co1–Co1", "distance_Å": 2.78, "neighbours": 1, "spins": "parallel", "J_meV": 42.4}, {"pair": "Co1–Co2", "distance_Å": 3.26, "neighbours": 1, "spins": "opposed", "J_meV": -44.3}, {"pair": "Co1–Co2", "distance_Å": 5.23, "neighbours": 1, "spins": "parallel", "J_meV": 1.0}, {"pair": "Co1–Co2", "distance_Å": 5.36, "neighbours": 1, "spins": "opposed", "J_meV": -0.9}, {"pair": "Co1–Co2", "distance_Å": 6.46, "neighbours": 1, "spins": "opposed", "J_meV": -0.7}, {"pair": "Co2–Co2", "distance_Å": 4.07, "neighbours": 2, "spins": "opposed", "J_meV": -5.0}]}, "structure": {"cell": {"a": 14.818, "b": 8.037, "c": 11.397, "beta": 105.24}, "sites": [["Na", "8f", 0.0125, 0.1104, 0.1243], ["Na", "8f", 0.1054, 0.1695, 0.789], ["Na", "8f", 0.106, 0.4049, 0.3111], ["Na", "8f", 0.162, 0.3322, 0.0374], ["Na", "8f", 0.1983, 0.0927, 0.5162], ["Co", "8f", 0.0509, 0.3637, 0.5567], ["Co", "8f", 0.2362, 0.1215, 0.269], ["O", "8f", 0.0046, 0.179, 0.9103], ["O", "8f", 0.0217, 0.4181, 0.108], ["O", "8f", 0.1255, 0.1122, 0.3093], ["O", "8f", 0.176, 0.3693, 0.5691], ["O", "8f", 0.2225, 0.37, 0.8666]], "relaxed_in": "r²SCAN+U (U = 2.3 eV on Co)", "starting_structure": "a calculated one from the Materials Project"}, "ground_state": {"method": "r²SCAN+U", "program": "dft", "energy_above_hull_meV_per_atom": 4, "magnetic_order": "antiferromagnetic"}, "notes_on_the_results": {"notes": ["In this calculation it is an insulator. The moments on O1 (0.35 μB), O2 (0.36 μB), O3 (0.22 μB), O4 (0.17 μB) and O5 (0.24 μB) count as induced, and not as spins. Induced moments are by Hirshfeld's partitioning.", "All of one atom's couplings add up to: Co1 +89.9, Co2 +56.9 meV. In such a sum each counts as positive where it favours this order. The model fades them out between 7 and 14 Å, and each sum is of the faded ones, though the chief couplings are given whole. In the model, parallel spins lie 51 meV per spin above this order, with the structure held.", "In the model this order is stable against every small turn, so no spiral, canting or other order lies lower.", "The response is on a k-mesh of 48 points, with a smearing of 0.05 eV.", "With the same couplings, quantum spins that all had one S would have mean-field and Curie–Weiss temperatures (S + 1)/S times as large as these classical ones. But the model's moments differ in size, and if the real spins do too, no such factor holds."]}, "run_times": {"this_property": ["r²SCAN single point (48 atoms, 30 k-points, spin-polarised, light settings): 74 s on 16 vCPUs (AMD EPYC).", "r²SCAN single point with exchange couplings (48 atoms, 48 k-points, spin-polarised): 4.2 min on 16 vCPUs (Intel Xeon).", "UppASD, classical Heisenberg Monte Carlo temperature scan with the model's ground state and spin waves (8 spins and 556 couplings per cell, supercells of some thousands of spins): 95 s on 2 vCPUs (AMD EPYC).", "Together these used 90 vCPU-minutes."]}}